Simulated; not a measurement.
{"material": "amorphous Sn₇₃W₁₉In₈ oxide", "nominal_atomic_percent": {"In": 2.54, "O": 68.25, "Sn": 23.17, "W": 6.03}, "how_its_cells_were_made": "The learned potential PET-MAD-S 1.6 cooled 6 melts of about 99 atoms (starting temperature 3500 to 3800 K) at 77 to 84 K/ps, with its pressure corrected to DFT's, to 45% of their starting temperature, and then to 300 K in a few ps. VASP, in r²SCAN+rVV10 without spin, then relaxed each glass's atoms and volume at 0 K. Springs kept the hot anions from pairing. So fast a quench leaves more disorder than a real glass has, and the composition may really crystallise or unmix.", "cell": "Number 1 of 6. One cell's values scatter about the glass's.", "atoms_in_the_cell": {"In": 2, "O": 67, "Sn": 23, "W": 6}, "structure": {"method": "A learned potential's quench, last relaxed in r²SCAN+rVV10 by our DFT code.", "cubic_cell_side_angstrom": 11.073, "positions_angstrom": {"In": [[5.95, 7.49, 6.26], [4.47, 9.58, 8.71]], "O": [[3.33, 9.93, 10.6], [0.77, 11.07, 4.36], [3.57, 7.75, 9.02], [8.33, 9.45, 5.68], [7.57, 1.52, 1.85], [7.61, 3.79, 3.53], [3.75, 5.12, 10.59], [5.67, 0.03, 0.72], [4.33, 2.76, 6.72], [2.61, 3.92, 8.25], [2.81, 2.31, 2.11], [5.02, 2.77, 4.01], [4.84, 4.94, 2.27], [9.07, 9.88, 8.66], [4.41, 8.3, 5.06], [4.79, 2.71, 0.02], [6.18, 6.77, 4.14], [3.23, 7.27, 3.03], [8.3, 7.33, 10.0], [7.35, 1.61, 9.92], [8.19, 9.97, 0.54], [5.48, 6.11, 7.89], [10.26, 4.37, 3.13], [6.65, 0.16, 4.39], [9.38, 2.11, 4.54], [8.84, 3.65, 0.6], [1.29, 1.14, 7.13], [2.35, 4.82, 1.79], [10.76, 1.9, 2.02], [4.88, 0.61, 9.13], [9.34, 1.1, 6.87], [1.87, 7.59, 0.65], [0.61, 10.63, 9.77], [9.79, 4.87, 9.42], [8.84, 6.58, 3.27], [5.67, 9.56, 6.91], [10.94, 10.0, 6.85], [10.38, 8.69, 10.78], [7.9, 7.08, 7.09], [6.91, 1.89, 6.09], [3.56, 5.01, 4.93], [10.7, 8.44, 2.51], [4.88, 10.11, 3.1], [2.49, 9.79, 7.8], [7.16, 8.82, 2.77], [10.85, 7.45, 7.97], [3.43, 0.34, 5.51], [1.95, 2.78, 4.56], [8.32, 3.53, 7.69], [2.56, 1.53, 10.46], [6.49, 4.67, 6.03], [0.99, 3.69, 10.69], [0.92, 6.0, 4.36], [10.05, 7.65, 5.09], [10.32, 1.99, 9.25], [7.27, 4.64, 9.75], [10.4, 6.15, 0.84], [1.59, 6.22, 9.19], [1.55, 10.92, 1.54], [0.33, 3.68, 7.05], [9.5, 4.99, 5.7], [7.24, 6.19, 1.18], [6.48, 9.34, 9.58], [9.0, 10.62, 3.37], [1.68, 8.43, 5.69], [2.78, 6.45, 6.89], [4.95, 7.68, 1.05]], "Sn": [[9.03, 2.74, 2.48], [8.62, 5.6, 11.05], [8.74, 3.04, 9.71], [9.57, 8.43, 6.9], [6.73, 5.36, 2.84], [2.24, 2.83, 6.57], [1.72, 7.9, 7.87], [10.68, 0.36, 8.22], [2.78, 3.4, 0.3], [1.22, 1.34, 3.05], [7.35, 5.31, 7.87], [3.37, 3.88, 3.34], [4.99, 10.35, 5.15], [5.13, 8.14, 2.97], [8.97, 8.63, 3.68], [1.72, 10.46, 5.99], [7.0, 10.8, 2.34], [9.65, 3.05, 6.29], [8.48, 0.37, 5.18], [0.64, 4.51, 8.97], [2.72, 6.88, 4.92], [3.52, 6.36, 1.16], [3.61, 5.77, 8.66]], "W": [[5.69, 1.28, 10.54], [10.22, 5.75, 4.24], [0.11, 7.75, 0.93], [1.98, 10.99, 10.89], [8.14, 9.12, 10.07], [5.71, 3.08, 5.63]]}}, "density": {"method": "The volume that VASP's r²SCAN+rVV10 gave after the learned potential's quench.", "known_error": "It was 4% from the measured density (root mean square) in 45 oxide glasses and dense films.", "g_per_cm3": 6.28}, "thermal_conductivity": {"method": "Calculated by the harmonic theory of Allen and Feldman, in r²SCAN+rVV10 without spin, by our plane-wave PAW DFT code. That relaxed the cell's atoms again at its volume, to 0.003 eV/Å, and found its force constants by perturbation theory, at 500 eV and Γ. They were interpolated to 4×4×4 wavevectors, with the long-ranged forces of the Born charges. A mode's diffusivity sums its couplings to the others by the heat flux, and we gave that sum's delta function a Gaussian's standard deviation of 1.1 meV, which is four spacings of the lower half of the modes. The modes have Bose–Einstein statistics, and the structure is frozen at every temperature. Anharmonicity, the long free paths of sound waves, any electrons' heat and a film's interfaces are left out.", "known_error": "It usually reads low, and it failed its check on films. For about 55 bulk oxide glasses at room temperature, it gave a median 0.8 of the measured value, and 0.65 to 1.1 for eight in ten. About a quarter of those were measured as diffusivities, which we multiplied by our own heat capacities. For 19 oxide and nitride films the median was 0.8 too, but that range was 0.5 to 1.6, and it predicted the changes between one laboratory's films no better than assuming none. In–Zn and In–Ga–Zn oxides read 0.45 to 0.75, and no oxide of Hf or Zr could be checked. Other temperatures are nearly unchecked, and the cold values can be much lower still, as Si₃N₄'s was at 100 K.", "at_300_k_w_per_m_k": 0.598, "along_x_y_and_z_at_300_k_w_per_m_k": [0.598, 0.622, 0.573], "by_temperature_w_per_m_k": {"100 K": 0.353, "150 K": 0.454, "200 K": 0.52, "250 K": 0.566, "300 K": 0.598, "400 K": 0.638, "500 K": 0.661, "600 K": 0.675}}, "dielectric_response": {"method": "Perturbation theory in r²SCAN+rVV10 by our DFT code, on a shifted 2×2×2 mesh, with the ions' part from the harmonic modes at Γ. One soft mode can dominate that part in a cell.", "known_error": "These weren't themselves checked against measurements. In 356 oxide cells both constants were a median 2% above those of a method in VASP, whose static constant erred by about 25% against measured oxides. That one was 1.6 to 1.8 times too high for five of nine films with much La or Zr, and only 0.4 to 0.6 of the four highest measured constants, those of Nb₂O₅, SrTa₂O₆, LaLuO₃ and a bismuth borate.", "electronic_dielectric_constant": 3.94, "static_dielectric_constant": 11.9, "mean_born_charges_e": {"In": 3.52, "O": -1.93, "Sn": 4.15, "W": 4.5}}, "run_times": ["r²SCAN+rVV10 relaxation, perturbation theory with a field and Allen–Feldman sums in our DFT code (98 atoms): 546 s on 16 vCPUs (AMD EPYC)."]}